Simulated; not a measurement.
{"step": "COH* → CO* + H*", "face": "β-Mo₂N(001)", "about": "Part of a network of reactions for the thermal atomic layer deposition of Mo2N on itself. The slab was cut from the crystal at rev-vdW-DF2's lattice (a = 4.244, c = 7.987 Å), and is 10.3 Å thick, with its lowest 67% of atoms held and Mo and N outermost. In rev-vdW-DF2 it had the lowest surface energy of 12 endings with the film's own formula, of 8 low-index faces that aren't polar, each in its smallest cell. In rev-vdW-DF2's tests of this slab with Cl, CO and an adatom, a finer k-mesh than the energies' moved an energy of adsorption by up to 0.03 eV (1.3%), a wider cell (where the site was the same) by 0.01 eV (0.4%), and more held layers by 0.01 eV (0.6%), where the percentages are of those energies' mean size. In rev-vdW-DF2 3.5% of the bulk crystal's phonon modes are imaginary, down to 125i cm⁻¹, so it may distort, though this slab didn't. By that functional's static energies this ending would take up more N wherever the film is stable, so a lone fragment here binds to a face that would probably be partly covered. Vibrations are taken on a rigid slab, so by the reduced mass the stretch of a bond to one of its N, other than H's, can be a quarter or more too low. The film is taken to be this form of the crystal, though it may grow in another, or be amorphous.", "method": "Plane-wave PAW DFT in our DFT code. rev-vdW-DF2 made the structures and vibrations, from starts that learned potentials proposed, and r²SCAN+rVV10, optB88-vdW and RPBE are single points on those structures. optB88-vdW is close kin to rev-vdW-DF2, so their agreement shows little, and RPBE has no dispersion, so it binds large fragments too weakly. A star marks what is adsorbed. Each fragment is alone in its cell on a clean face, where a film that grows is crowded and rough. Energies are electronic, with no zero-point energy unless they say so. The slab is Mo72N36, with its lowest 72 atoms held, in a cell of 1.08 nm² by 25 Å, with a dipole correction. Its k-mesh is 2×2 shifted for structures and 3×3 shifted for energies, which are extrapolated from a Gaussian smearing of 0.2 eV. Each energy had a search for lower electronic states. rev-vdW-DF2's also tested for a magnet, and the other methods have spin only where it found one. Wavenumbers are with the slab held still, so by the reduced mass the stretch of a bond to one of its atoms is too low, by up to about half where that atom is much the lighter. Reactants and products are each at their lowest found, and apart, from runs that aren't among those timed here. Atoms count as bonded within 1.22 times the sum of their covalent radii plus 0.1 Å, and hollows of different stacking aren't told apart.", "search": "The learned potential PET-MAD began 18 scans and 40 guesses with the bonds half made, and refined the lowest, which it also tried at 24 other places. Another learned potential climbed from 32 copies of the lowest tops. DFT tried 3 of the lowest paths, and a lower one may exist. Moves between sites and conformers are taken to be faster than the step. One calculator jumped between all these structures, which is the likely cause of any warning on its trajectory's energy.", "known_errors": ["Against 15 barriers of small molecules on Ru, Rh, Ir and NiAl, derived from measurements (three are those of functionals that match molecular beams, one of them RPBE), the mean absolute error was 0.41 eV (46% of the mean size) in rev-vdW-DF2, 0.50 (55%) in r²SCAN+rVV10, 0.35 (39%) in optB88-vdW and 0.16 (18%) in RPBE. On average rev-vdW-DF2 put the 7 from the gas 0.56 eV (77%) too low, the 5 splittings on the surface 0.29 eV (31%) too low and the 3 recombinations 0.28 eV (22%) too high. In rev-vdW-DF2, 29 differences between them of over 0.2 eV (0.87 on average) were 58% off, and 86% had the right sign. So rev-vdW-DF2 missed our pass mark (0.2 eV and 25%, with differences under 50% off and 85% right in sign). RPBE met it. Trends between faces are barely tested. No measured case had a halogen, a precursor or a large ligand, or was on Mo or a silicide.", "A random 162 steps were searched again on PET-MAD alone, about three times as hard and from another seed. In rev-vdW-DF2 its top was over 0.1 eV lower (about 14% of a typical barrier) in 24, and that much higher in 11. Only 10 of the lower ones were converged saddles that lead to the products, and those were at most 0.5 eV lower.", "As a test of the program alone, VASP made r²SCAN+rVV10 single points on the same structures for 1099 steps of smaller fragments without spin. Its barriers differed from our DFT code's by a mean 0.004 eV (0.6% of their mean size), and by at most 0.03."], "outcome": "The top is a saddle that was converged on DFT's forces, with a negative curvature along its mode. DFT relaxations from its two sides gave the structures before and after it. Those could stop at 0.05 eV/Å, so either may be a shelf and no true minimum.", "top_above_the_reactants_eV": {"rev-vdW-DF2": 0.94, "r²SCAN+rVV10": 1.05, "optB88-vdW": 0.94, "RPBE": 0.93, "range": "0.12 eV, 12% of their mean size (0.11 eV without RPBE)"}, "reaction_energy_eV": {"rev-vdW-DF2": -0.72, "r²SCAN+rVV10": -0.72, "optB88-vdW": -0.7, "RPBE": -0.7, "range": "0.02 eV, 3% of their mean size (0.02 eV without RPBE)", "signs": "agree"}, "rates": {"about": "By transition-state theory, at kT/h over the highest in free energy of the top and the two sides, with no tunnelling, diffusion or count of equivalent paths. Where two fragments meet, a constant is per site, and is to be multiplied by both coverages. The adsorbate's atoms vibrate harmonically on a rigid slab, with imaginary modes and those under 50 cm⁻¹ raised to that, which understates the entropy of what is loosely bound.", "°C": [200, 300, 400], "forward": {"rev-vdW-DF2_zero_point_change_to_the_top_eV": -0.18, "rev-vdW-DF2_prefactor_over_the_top_at_300_°C_per_s": "1.7e+13", "log10_rate_constant_per_s": {"rev-vdW-DF2": [5.1, 6.6, 7.6], "r²SCAN+rVV10": [4.0, 5.6, 6.8], "optB88-vdW": [5.1, 6.6, 7.6], "RPBE": [5.2, 6.6, 7.7], "range": [1.2, 1.0, 0.9], "range_without_RPBE": [1.1, 1.0, 0.8]}}, "backward": {"rev-vdW-DF2_zero_point_change_to_the_top_eV": -0.01, "rev-vdW-DF2_prefactor_over_the_top_at_300_°C_per_s": "1.0e+13", "log10_rate_constant_per_s": {"rev-vdW-DF2": [-4.6, -1.5, 0.7], "r²SCAN+rVV10": [-5.7, -2.4, -0.1], "optB88-vdW": [-4.4, -1.3, 0.8], "RPBE": [-4.3, -1.3, 0.9], "range": [1.4, 1.1, 1.0], "range_without_RPBE": [1.3, 1.1, 0.9]}}}, "in_rev-vdW-DF2": {"apart": {"COH*": "C to 4 Mo; O to 1 Mo", "CO*": "C to 4 Mo; O to 1 Mo", "H*": "H to 4 Mo"}, "along_the_path": {"before": {"eV_against_the_top_on_the_structures_mesh": -0.85, "parting_O2–H3_Å": 0.98, "bonded": "C to 4 Mo"}, "top": {"eV_against_the_top_on_the_structures_mesh": 0.0, "parting_O2–H3_Å": 1.36, "bonded": "C to 4 Mo; H to 1 Mo"}, "after": {"eV_against_the_top_on_the_structures_mesh": -1.52, "parting_O2–H3_Å": 3.18, "bonded": "C to 4 Mo; O to 1 Mo; H to 1 Mo"}}, "at_the_top": {"bonds_to_the_slab_Å": {"C1–Mo(s)": [2.2, 2.22, 2.22, 2.28], "H3–Mo(s)": [1.92]}, "own_bonds_Å": {"C1–O2": 1.33}, "bader_charge_e": -1.05, "bader_charges_e": {"C1": -0.18, "O2": -0.95, "H3": 0.09}, "work_function_eV": {"clean": 4.15, "with_it": 4.42}, "d_band_centre_of_the_bonded_atoms_when_clean_eV": -0.3, "largest_move_of_a_slab_atom_Å": 0.17, "wavenumbers_cm-1": "1426i 126 143 293 467 518 523 1154 1356", "structure_Å": "C1 0.00 0.00 0.70; O2 0.39 0.38 1.91; H3 1.34 1.33 1.70; Mo(s) -1.47 -1.47 -0.24; Mo(s) 1.42 1.41 -0.21; Mo(s) -1.49 1.34 -0.26; Mo(s) 1.33 -1.50 -0.26"}}, "run_times": ["a search for a fragment's poses with the learned potential PET-MAD (111 atoms): 201 s on 16 vCPUs (AMD EPYC).", "a search for a step's saddles with the learned potential PET-MAD (111 atoms): 3,625 s on 16 vCPUs (Intel Xeon).", "rev-vdW-DF2 search for a saddle and its ends in our DFT code, with the learned potential PET-MAD choosing the steps (111 atoms): 1,149 s on 16 vCPUs (AMD EPYC).", "rev-vdW-DF2 relaxation of a slab in our DFT code (108 atoms): 56 s on 16 vCPUs (AMD EPYC).", "rev-vdW-DF2 single point on a slab in our DFT code, with a search for lower electronic states, 3 runs (108 to 111 atoms): 35 to 778 s each on 16 vCPUs (AMD EPYC, Intel Xeon).", "r²SCAN+rVV10 single point on a slab in our DFT code, with a search for lower electronic states, 2 runs (108 to 111 atoms): 160 to 332 s each on 16 vCPUs (AMD EPYC, Intel Xeon).", "optB88-vdW single point on a slab in our DFT code, with a search for lower electronic states, 2 runs (108 to 111 atoms): 92 to 247 s each on 16 vCPUs (AMD EPYC, Intel Xeon).", "RPBE single point on a slab in our DFT code, with a search for lower electronic states, 2 runs (108 to 111 atoms): 85 to 180 s each on 16 vCPUs (Intel Xeon).", "searches for saddles and their ends with a learned potential, and not DFT (111 atoms): 19 s on one shared H100.", "rev-vdW-DF2 force constants of an adsorbate by finite differences in our DFT code (111 atoms): 386 s on 16 vCPUs (AMD EPYC)."]}